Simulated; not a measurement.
{"reaction": "[PtCl₂(OH)₂(H₂O)₂] + 2 H⁺ + 2 e⁻ ⇌ [PtCl₂(H₂O)₂] + 2 H₂O", "what": "Reduction of Pt(IV) with 2 × chloride, at a net charge of 0, to Pt(II), with a proton for each electron", "ligand": {"name": "chloride", "as_a_neutral_molecule": "HCl", "SMILES_without_its_movable_protons,_and_with_its_donors_numbered": "[Cl-:1]"}, "about": "An equilibrium in water at 25 °C and infinite dilution, of the sort that decides what wet etches, cleans and polishes dissolve and keep in solution. A complex here has one central atom, and is given in its lowest form found, with whatever number of bound waters that has. Ions and ligands are crossed to fill series, so many of these species would really precipitate, polymerise or react further, or form too slowly to be seen, and none of that is considered.", "series": ["Reduction of M(IV) with 2 × chloride, at a net charge of 0, to M(II), with a proton for each electron", "Reduction of Pt(IV) with 2 × L, at a net charge of 0, to Pt(II), with a proton for each electron", "Reduction of Pt(IV) with n × chloride, at a net charge of 0, to Pt(II), with a proton for each electron", "Reduction of Pt(IV) with 2 × chloride, at a net charge of q, to Pt(II), with a proton for each electron"], "method": {"solvent": "There are two models of the water, both inside a continuum. The fuller one gives each solute 12 explicit outer waters, beyond any that are bound to its centre. The other has no outer waters. The continuum has no hydrogen bonds, and hydrates small or highly charged ions too weakly, so without outer waters a reaction that neutralises charge is often too favourable by many powers of ten.", "structures": "The learned potential OrbMol-v2, with a cheap continuum and corrections from DFT, searched the number of bound waters, the donors, the protons' places, the shape and the conformation. The lowest forms were then relaxed in B3LYP-D4 by PySCF, in C-PCM water with SMD's radii, with def2-SVP on H to F, def2-TZVP on heavier atoms (less the main groups' f functions), and diffuse functions on N, chalcogens and halogens. They were ranked by their free energy in ωB97M-V, the main method, less 8 kJ/mol for each bound water, which is our estimate of its gain from outer waters. The lowest was given outer waters, as were any close second and any likely form with one or two more bound waters, which may last only among outer ones. The lowest of those was then taken, by that method and the potential's vibrations, or by DFT's own where those were in doubt. It's used in every method. The model with no outer waters uses the form from which that cluster was begun, which needn't be its own lowest. Except under its clusters, a species is described below as it is with no outer waters.", "outer_waters": "The learned potential searched about 250 arrangements of the outer waters on that form, and B3LYP-D4 relaxed the whole of the likeliest cluster in which the solute keeps its protons and ligands. Its vibrations are from one-sided differences of DFT's forces, less the potential's estimate of their anharmonic error. A solute X has the chemical potential of X(H₂O)₁₂, less that of (H₂O)₁₂ at a twelfth of the liquid's concentration. One minimum so stands for the liquid's many arrangements. Bound waters may come off as it relaxes, which leaves more than 12 outer ones, and those further ones are subtracted at water's own chemical potential. The solute's conformation isn't searched again among the waters, so it may keep an inner hydrogen bond that they would really open. A free ligand, or an ion with only water's ligands, usually has the mean of two or three independent searches. Any CCSD(T) value with outer waters is ωB97M-V's, plus what CCSD(T) changes in the reaction without them, in which each proton is for this counted as H₃O⁺ less H₂O. There is none if a species has another form among the waters.", "free_energies": "All methods share the terms for nuclear motion: a rigid rotor with B3LYP-D4's unscaled harmonic vibrations, from differences of its forces, with Grimme's free-rotor entropy for modes under about 100 cm⁻¹. Small imaginary wavenumbers, which waters' nearly free turns often give, count as real. The terms include the spin's multiplicity and the symmetry number, which for a complex and its clusters is that of its donors on the nearest ideal polyhedron, halved if it's chiral and its ligand isn't. A linear complex has the whole molecule's, if that is larger. Other forms, conformers and orbital degeneracy aren't counted. Solutes are at 1 mol/L, and water is the pure liquid.", "energies": "Final energies are single points by PySCF, in the def2-TZVPD basis with density fitting, in SMD's continuum of water at 25 °C, with SMD18's radii for Br and I and at least 2 Å for each metal. Elements past Kr have def2's scalar-relativistic core potentials, and there is no other relativity, no spin–orbit coupling and no counterpoise correction. The second continuum is C-PCM, with 1.2 times the van der Waals radii (1.32 Å for H, and at least 2.4 Å for metals) and no surface tensions. The values in a vacuum are on the same structures. There most ions with two or more negative charges don't bind their last electrons, which only the basis holds in. CCSD(T) is a composite estimate of its basis limit in a vacuum, with ωB97M-V's solvation energy added: Hartree–Fock in quadruple zeta, MP2's correlation extrapolated from triple and quadruple zeta (both by PySCF), and Psi4's DLPNO-CCSD(T) less its local MP2 in triple zeta, with its normal cut-offs, but for a tight one on pairs and looser ones on triples. The bases are jun-cc-pV(n+d)Z for H, B to F and Al to Cl, cc-pwCVnZ for the d block, and aug-cc-pwCVnZ less its highest diffuse shell for the heavier p block, with core potentials from Cu on. The d block's outer cores and the heavier p block's d shells are correlated, and other cores are frozen. On 14 small reactions of ours, the local approximation was 0.014 eV (0.6% of their mean size) from canonical CCSD(T) on average, and at most 0.04 eV (3%), and bound every complex a little too weakly.", "water": "With outer waters, a water molecule's chemical potential is the step from (H₂O)₁₂ to (H₂O)₁₃, by the means of about 16 searches of each. Without them, it's that of one molecule in the continuum, at 55.34 mol/L.", "electrons": "The electron is at the standard hydrogen electrode, with H₂ gas at 1 bar calculated in the same method.", "properties": "Charges, spins and Wiberg's bond orders are of ωB97M-V's orbitals in SMD, in intrinsic atomic orbitals that are built on the free atoms' Hartree–Fock orbitals. The frontier levels are that calculation's too, where the lowest empty one is often a diffuse state, and the dipole is about the centre of mass.", "tests": "Of 464 species that were searched again with twice the starts, 13 came out over 14 kJ/mol lower with outer waters, which is 2.5 powers of ten in a constant, and 13 as much higher. The largest fall was 25 kJ/mol. Of 925 searches of outer waters on ions that had several, 1 ended over 25 kJ/mol above their middle one, or the lower of two. Such a stray is left out, but wouldn't be noticed in a complex with a ligand, which nearly always has only one. In 189 reactions with no outer waters, ωB97M-V/def2-QZVPPD was 2.9 kJ/mol from the main method on average (4.2% of their free energies' mean size). In 189 reactions with no outer waters, ωB97M-V by Psi4 was 0.9 kJ/mol from the main method on average (1.3% of their free energies' mean size).", "runs": "The runs below include those on rival forms, whose warnings needn't apply to the forms that are used."}, "results": [{"model": "with 12 outer waters", "equation": "[PtCl₂(OH)₂(H₂O)₂] + 2 H⁺ + 2 e⁻ ⇌ [PtCl₂(H₂O)₂] + 2 H₂O", "known_error": "Against 76 potentials that were measured, or follow from measured constants, ωB97M-V's values with 12 outer waters were 0.20 V off on average (34% of their mean size), with a mean error of +0.12. The other methods' average misses were: PBE0-D3(BJ) 0.19, r²SCAN-D4 0.31, CCSD(T) 0.08 (on 12). Between like-charged cases that differ only in the ion or the ligand, the 104 changes were off by 35% of their measured mean size, and 96% of the 83 of 0.2 V or more had the right sign. Within one oxidation state, the 46 changes were off by 14% of their measured mean size, and 100% of the 35 of 0.2 V or more had the right sign. The check of ωB97M-V, whose marks were 0.3 V, 50% and 85%, was passed. For the 4 with this case's charges, the mean error was +0.08. For the 6 with this ligand, the mean error was +0.02, with a standard deviation of 0.19. Too few have this ion to give an error for those.", "scatter": "Independent searches of one solute's outer waters scatter by about 6 kJ/mol, which here is a standard deviation of about 0.04 in the value.", "standard potential against the hydrogen electrode, in V": {"ωB97M-V": 1.15, "PBE0-D3(BJ)": 1.12, "r²SCAN-D4": 0.83, "CCSD(T)": 1.11}, "agreement": "The 4 methods agree in sign, and span 0.32, or 28% of ωB97M-V's value. They share the structures and the model of the water, whose errors aren't in that spread."}, {"model": "with no outer waters", "equation": "[PtCl₂(OH)₂(H₂O)₂] + 2 H⁺ + 2 e⁻ ⇌ [PtCl₂(H₂O)₂] + 2 H₂O", "known_error": "Against 76 potentials that were measured, or follow from measured constants, ωB97M-V's values with no outer waters were 0.47 V off on average (83% of their mean size), with a mean error of +0.43. The other methods' average misses were: PBE0-D3(BJ) 0.36, r²SCAN-D4 0.27, LC-ωPBE-D3(BJ) 0.44, CCSD(T) 0.29 (on 12). Between like-charged cases that differ only in the ion or the ligand, the 104 changes were off by 29% of their measured mean size, and 99% of the 83 of 0.2 V or more had the right sign. Within one oxidation state, the 46 changes were off by 18% of their measured mean size, and 100% of the 35 of 0.2 V or more had the right sign. The check of ωB97M-V, whose marks were 0.3 V, 50% and 85%, was missed. For the 4 with this case's charges, the mean error was +0.25. For the 6 with this ligand, the mean error was +0.51, with a standard deviation of 0.38. Too few have this ion to give an error for those.", "standard potential against the hydrogen electrode, in V": {"ωB97M-V": 1.24, "PBE0-D3(BJ)": 1.18, "r²SCAN-D4": 0.9, "LC-ωPBE-D3(BJ)": 1.23, "CCSD(T)": 1.21}, "agreement": "The 5 methods agree in sign, and span 0.34, or 27% of ωB97M-V's value. They share the structures and the model of the water, whose errors aren't in that spread.", "in_another_continuum": {"ωB97M-V in C-PCM": 1.26}}], "change_per_unit_of_pH_V": -0.059, "free_energy's_parts_kJ_per_mol, with H₂ as the reductant": {"ωB97M-V energy in a vacuum": -178.1, "ωB97M-V SMD solvation": -55.1, "B3LYP-D4 nuclear motion, with spin and symmetry": -6.8, "total with no outer waters": -240.0, "ωB97M-V change to the model with outer waters": 18.6, "total with 12 outer waters": -221.4}, "species": [{"species": "[PtCl₂(OH)₂(H₂O)₂]", "spin": "singlet", "spins_tried": ["singlet"], "coordination_number": 6, "shape": "octahedral", "opposite_each_other": ["Cl and Cl", "H₂O and OH", "H₂O and OH"], "bonds_to_the_centre": [{"donor": "Cl", "B3LYP-D4_lengths_Å": [2.351, 2.351], "ωB97M-V_bond_orders": [0.47, 0.47]}, {"donor": "OH", "B3LYP-D4_lengths_Å": [1.964, 1.964], "ωB97M-V_bond_orders": [0.62, 0.62]}, {"donor": "H₂O", "B3LYP-D4_lengths_Å": [2.114, 2.114], "ωB97M-V_bond_orders": [0.27, 0.27]}], "ωB97M-V_charges_e": {"Pt": 1.53, "Cl, on average": -0.51, "OH, on average": -0.46, "H₂O, on average": 0.2}, "most_positive_proton": {"on": "O", "ωB97M-V_charge_e": 0.448, "B3LYP-D4_bond_length_Å": 0.977}, "ωB97M-V_levels_eV": {"highest filled": -10.293, "lowest empty": -1.098}, "ωB97M-V_dipole_D": 8.32, "ωB97M-V_SMD_solvation_energy_kJ_per_mol": -132.0, "CCSD_T1_diagnostic": 0.0169, "B3LYP-D4_zero_point_energy_kJ_per_mol": 212.0, "symmetry_number": 2, "searched": {"relaxations by the learned potential": 264, "constitutions ranked by DFT": 8, "forms that DFT began to relax": 7}, "B3LYP-D4_harmonic_wavenumbers_cm⁻¹": "46i 102 129 135 146 158 163 207 209 219 228 243 246 314 324 410 412 606 608 652 664 785 798 1058 1063 1592 1595 3675 3681 3740 3742 3747 3750", "B3LYP-D4_atoms_Å": "Pt 0.000 0.000 0.000; Cl -1.016 2.070 -0.461; Cl 1.015 -2.070 0.458; O 0.065 0.436 1.914; O -1.781 -0.813 0.155; O -0.023 -0.469 -2.061; O 1.910 0.879 -0.217; H -1.637 -1.703 0.519; H 0.651 -1.133 -2.301; H -0.441 1.259 2.018; H 2.252 1.151 0.656; H 1.890 1.692 -0.755; H -0.881 -0.868 -2.303", "its_clusters_with_outer_waters": [{"hydrogen_bonds_given_to_the_outer_waters": 6, "hydrogen_bonds_taken_from_them": 6, "ωB97M-V_charge_on_them_e": 0.14, "B3LYP-D4_bonds_to_the_centre_Å": {"Cl": [2.35, 2.354], "OH": [1.991, 1.994], "H₂O": [2.075, 2.083]}, "ωB97M-V_chemical_potential_less_that_with_no_outer_waters_kJ_per_mol": -22.7}], "the_first_cluster's_B3LYP-D4_atoms_Å": "Pt 0.000 0.000 0.000; Cl -1.379 1.874 -0.333; Cl 1.382 -1.880 0.307; O 0.213 0.420 1.935; O -1.616 -1.085 0.435; O -0.214 -0.450 -2.023; O 1.683 1.119 -0.471; H -1.358 -1.684 1.161; H 0.612 -0.839 -2.457; H -0.524 1.014 2.223; H 2.052 1.542 0.365; H 1.534 1.864 -1.173; H -0.958 -1.123 -2.142; O -3.596 0.149 1.928; H -2.922 -0.226 1.311; H -3.625 -0.506 2.662; O -3.302 -1.733 3.987; H -2.332 -1.786 3.807; H -3.372 -1.336 4.868; O -0.686 -1.810 3.195; H 0.032 -2.408 3.449; H -0.253 -0.995 2.831; O 2.441 1.886 1.921; H 1.612 1.383 2.149; H 2.256 2.809 2.151; O 1.892 -1.330 -3.311; H 1.976 -2.293 -3.382; H 2.683 -1.014 -2.803; O 1.709 0.565 -5.299; H 1.778 -0.242 -4.737; H 1.769 0.260 -6.217; O -0.430 1.720 -3.890; H 0.228 1.354 -4.522; H -0.545 1.000 -3.238; O 3.783 -0.055 -1.881; H 4.493 -0.473 -1.370; H 3.134 0.286 -1.225; O 1.469 2.904 -2.281; H 2.275 2.702 -2.818; H 0.724 2.600 -2.857; O -2.244 -2.095 -1.947; H -2.014 -3.031 -2.055; H -2.157 -1.908 -0.974; O -1.840 1.899 3.091; H -2.551 1.330 2.698; H -1.815 1.649 4.027; O 3.605 2.012 -3.798; H 3.848 1.306 -3.163; H 3.031 1.553 -4.450"}, {"species": "[PtCl₂(H₂O)₂]", "spin": "singlet", "spins_tried": ["singlet"], "coordination_number": 4, "shape": "square planar", "opposite_each_other": ["Cl and H₂O", "Cl and H₂O"], "bonds_to_the_centre": [{"donor": "Cl", "B3LYP-D4_lengths_Å": [2.295, 2.295], "ωB97M-V_bond_orders": [0.58, 0.58]}, {"donor": "H₂O", "B3LYP-D4_lengths_Å": [2.109, 2.109], "ωB97M-V_bond_orders": [0.28, 0.28]}], "ωB97M-V_charges_e": {"Pt": 0.71, "Cl, on average": -0.55, "H₂O, on average": 0.19}, "most_positive_proton": {"on": "O", "ωB97M-V_charge_e": 0.45, "B3LYP-D4_bond_length_Å": 0.975}, "ωB97M-V_levels_eV": {"highest filled": -9.255, "lowest empty": 0.115}, "ωB97M-V_dipole_D": 12.67, "ωB97M-V_SMD_solvation_energy_kJ_per_mol": -125.5, "CCSD_T1_diagnostic": 0.0168, "B3LYP-D4_zero_point_energy_kJ_per_mol": 139.2, "symmetry_number": 2, "searched": {"relaxations by the learned potential": 264, "constitutions ranked by DFT": 8, "forms that DFT began to relax": 6}, "B3LYP-D4_harmonic_wavenumbers_cm⁻¹": "67i 114 132 143 156 172 175 340 342 403 412 616 622 743 754 1587 1589 3691 3692 3762 3762", "B3LYP-D4_atoms_Å": "Pt 0.000 0.000 0.000; Cl -2.222 -0.037 0.574; Cl -0.162 -1.820 -1.389; O 2.045 0.148 -0.491; O 0.242 1.702 1.222; H 2.615 -0.067 0.270; H -0.611 1.991 1.598; H 0.814 1.519 1.990; H 2.291 -0.490 -1.187", "its_clusters_with_outer_waters": [{"hydrogen_bonds_given_to_the_outer_waters": 4, "hydrogen_bonds_taken_from_them": 3, "ωB97M-V_charge_on_them_e": 0.25, "B3LYP-D4_bonds_to_the_centre_Å": {"Cl": [2.313, 2.316], "H₂O": [2.071, 2.074]}, "ωB97M-V_chemical_potential_less_that_with_no_outer_waters_kJ_per_mol": -22.2}], "the_first_cluster's_B3LYP-D4_atoms_Å": "Pt 0.000 0.000 0.000; Cl -1.809 -0.779 1.213; Cl -0.194 -1.666 -1.597; O 1.698 0.759 -0.916; O 0.364 1.499 1.382; H 2.449 0.530 -0.277; H -0.442 2.033 1.646; H 0.834 1.125 2.176; H 1.983 0.391 -1.805; O 3.525 0.052 0.800; H 4.330 0.581 0.588; H 3.202 0.284 1.696; O 5.560 1.402 -0.389; H 6.168 2.070 -0.038; H 5.072 1.836 -1.140; O -0.961 4.172 -0.718; H -0.004 3.983 -0.870; H -1.047 5.133 -0.806; O 2.859 -0.020 -3.143; H 2.370 -0.228 -3.954; H 3.357 -0.849 -2.889; O 1.728 3.506 -1.104; H 2.156 3.829 -0.296; H 1.663 2.530 -0.975; O 1.947 0.237 3.104; H 2.076 0.408 4.049; H 1.625 -0.699 3.027; O 2.584 -2.485 0.109; H 2.959 -1.609 0.350; H 1.791 -2.274 -0.419; O -1.670 3.126 1.703; H -2.531 2.690 1.605; H -1.492 3.555 0.827; O 4.135 2.400 -2.478; H 3.717 1.575 -2.812; H 3.390 2.915 -2.112; O 4.206 -2.170 -2.272; H 5.051 -1.787 -1.929; H 3.702 -2.420 -1.470; O 6.528 -0.986 -1.377; H 6.944 -1.468 -0.647; H 6.249 -0.122 -0.988; O 0.995 -2.266 2.544; H 1.533 -2.467 1.748; H 0.132 -1.992 2.180"}], "run_times": ["a search by a learned potential (OrbMol-v2, with a cheap continuum), with single points by B3LYP-D4 in C-PCM water in PySCF, 3 runs (3 to 13 atoms): 18 to 107 s each on 8 vCPUs (AMD EPYC).", "relaxation of the likeliest forms by B3LYP-D4 in C-PCM water, in PySCF, 2 runs (13 to 16 atoms): 56 to 433 s each on 8 vCPUs (AMD EPYC).", "a search by a learned potential (OrbMol-v2, with a cheap continuum), with single points and forces by B3LYP-D4 in C-PCM water in PySCF, 2 runs (12 to 16 atoms): 95 to 191 s each on 8 vCPUs (AMD EPYC).", "relaxation of the likeliest forms by B3LYP-D4 in C-PCM water, in PySCF, 2 runs (3 to 9 atoms): 17 to 263 s each on 4 vCPUs (AMD EPYC, Intel Xeon).", "vibrations by B3LYP-D4 in C-PCM water, in PySCF, 3 runs (2 to 9 atoms): 5 to 166 s each on 4 vCPUs (AMD EPYC, Intel Xeon).", "def2-TZVPD single points in PySCF, in four functionals in SMD water, and in ωB97M-V also in C-PCM and a vacuum, 10 runs (2 to 13 atoms): 5 to 384 s each on 4 vCPUs (AMD EPYC, Intel Xeon).", "vibrations by B3LYP-D4 in C-PCM water, in PySCF (13 atoms): 192 s on 16 vCPUs (AMD EPYC).", "a search of outer waters by a learned potential (OrbMol-v2, with a cheap continuum), 2 runs (45 to 49 atoms): 673 to 874 s each on 32 vCPUs (AMD EPYC).", "relaxation with outer waters by B3LYP-D4 in C-PCM water, in PySCF, 2 runs (45 to 49 atoms): 476 to 610 s each on 16 vCPUs (AMD EPYC).", "vibrations with outer waters by B3LYP-D4 in C-PCM water, in PySCF, 4 runs (45 to 49 atoms): 1,063 to 2,053 s each on 32 vCPUs (AMD EPYC, Intel Xeon).", "def2-TZVPD single points in PySCF, in three functionals in SMD water, 2 runs (45 to 49 atoms): 800 to 1,339 s each on 16 vCPUs (AMD EPYC, Intel Xeon).", "relaxation by B3LYP-D4 in C-PCM water, in PySCF (2 atoms): 17 s on 4 vCPUs (AMD EPYC)."]}